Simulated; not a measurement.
{"formula": "KCaReH9", "space_group": "Pnma", "property": "optical response and colour of a metal", "method": {"name": "r²SCAN", "program": "dft", "known_error": "In our tests on 21 metals, its reflectance near 633 nm missed the measured one by 4 percentage points in the median, but by 19 to 28 in copper, TiN and AuAl₂, and in an earlier test by 38 in VN."}, "notes": ["The spectrum is that of independent particles, without local fields or spin–orbit coupling. The free electrons' damping isn't calculated, but taken as 0.1 eV. The transitions between bands are smeared by 0.1 eV, and their lifetimes, which would smooth peaks and dips, are left out.", "A reflectance is a flat surface's at normal incidence, and the colour is that of its mirror reflection in daylight. They and ε are means over polarisations. The film is free-standing and has that mean ε, and the sunlight is AM1.5G. The sphere is far smaller than the wavelength, and a value for a range is a mean over photon energy.", "The lowest plasmon is taken as the first energy at which ε₁ rises through zero with an ε₂ under 2, or under 5 if that zero is sharp. The strongest peak of energy loss can lie far higher."], "values": {"unscreened_plasma_energy_of_free_electrons_eV": 1.04, "least_unscreened_plasma_energy_over_polarisations_eV": 0.6, "polarisation_of_plasmon_and_onset": "along b", "lowest_plasmon_eV": 0.52, "interband_onset_eV": null, "width_of_clear_window_above_plasmon_eV": 0.0, "reflectance_percent": {"450 nm": 11, "550 nm": 15, "633 nm": 28, "650 nm": 28}, "permittivity_at_633_nm": {"ε1": 1.1, "ε2": 5.7}, "interband_ε2": {"0.5 eV": 2.8, "0.75 eV": 6.3, "1 eV": 4.4, "1.25 eV": 2.0, "1.5 eV": 2.3, "2 eV": 4.7, "3 eV": 1.5, "5 eV": 0.62}, "colour_CIELAB": {"L*": 48, "a*": 13, "b*": 16, "C*": 21}, "sunlight_absorbed_by_an_opaque_piece_percent": 79, "daylight_through_a_10_nm_film_percent": 73, "width_of_hyperbolic_range_eV": 0.16, "absorption_of_a_small_sphere_in_water_um2_per_um3": {"400 to 700 nm": 16, "700 to 1350 nm": 7.3}, "mean_interband_ε2_from_800_to_2500_nm": 3.8}, "structure": {"cell": {"a": 9.3, "b": 5.081, "c": 9.989}, "sites": [["K", "4c", 0.0285, 0.25, 0.1542], ["Ca", "4c", 0.1231, 0.25, 0.5705], ["Re", "4c", 0.2731, 0.25, 0.8653], ["H", "4c", 0.0949, 0.25, 0.8489], ["H", "4c", 0.3774, 0.25, 0.0245], ["H", "4c", 0.3659, 0.25, 0.7198], ["H", "8d", 0.0914, 0.5052, 0.3703], ["H", "8d", 0.1994, 0.0243, 0.9729], ["H", "8d", 0.2177, -0.0007, 0.7656]], "relaxed_in": "r²SCAN", "starting_structure": "a guess, made by putting other elements into another crystal's structure, and relaxing or resizing it with learned potentials"}, "ground_state": {"method": "r²SCAN", "program": "dft", "energy_above_hull_meV_per_atom": 52, "magnetic_order": "none"}, "notes_on_the_results": {"notes": ["The free electrons' plasma energy is 1.04 eV (0.7 along a, 1.6 along b and 0.6 along c). The plasmon is given for light polarised along b, where the crystal conducts best. With the transitions between bands, the lowest plasmon lies at 0.52 eV, where that polarisation's ε₁ rises through zero and ε₂, with the free electrons' part, is 2.7. With such a loss a zero counts only if its width is under a fifth of its energy, and this one's width is 0.09 eV, which depends on the assumed damping. By axis, the lowest plasmons are: none under 8 eV (a zero at 0.19 eV is too damped) along a, 0.52 eV along b and none under 8 eV (a zero at 0.26 eV is too damped) along c.", "Up to 8 eV, the mean ε₂ of the transitions between bands has local peaks of 6.7 at 0.8 eV, 7.3 at 1.8 eV and 6.3 at 7.2 eV. For light polarised along b, the ε₂ of the transitions between bands is already over 1 at 0.3 eV, the lowest energy that is looked at, so no onset is given. But it falls under 1 higher up. Counting only energies below 5 eV, it stays there longest from 2.98 eV, and that stretch ends at 5.49 eV. It stays under 1 from the plasmon up to 0.52 eV, which is a clear window of 0.00 eV, less than the transitions are smeared by.", "At 633 nm, by axis, ε is 0.14 + 7.6i along a, 2.8 + 1.3i along b and 0.45 + 8.1i along c. Depending on the polarisation, it reflects 37% along a, 8% along b and 38% along c, a contrast of 29 points by the unrounded values.", "Between 0.5 and 5 eV, a small sphere of it in water absorbs with its most prominent peak at 2.08 eV, where its cross-section for each volume is 23 μm² per μm³ and ε is −0.08 + 4.2i for the polarisation that absorbs most. The sphere's plasmon needs ε₁ near −3.5 and a small ε₂.", "From 0.3 eV, the lowest energy that is looked at, to 0.46 eV the crystal is hyperbolic: ε₁ is negative for one polarisation and positive for another, and in both larger in size than ε₂. The loss matters least at 0.31 eV, where ε is 7.0 + 2.0i along a, −21 + 8.5i along b and 2.2 + 3.0i along c. Its upper end is set by the negative ε₁, and just beyond it ε is −2.9 + 3.1i along b.", "The remaining notes are on the crystal's structure and ground state.", "The ground state's Fermi level lies about 0.6 eV above a gap of about 4.3 eV, with 4 electrons between them for every 48 atoms."]}, "run_times": {"this_property": ["r²SCAN single point with independent-particle optics (48 atoms, 144 k-points, 72-point k-mesh for the optics, 288 bands, k·p interpolation between the k-points): 2.0 min on 16 vCPUs (Intel Xeon)."]}}